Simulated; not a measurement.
{"formula": "Na4ThW4O16", "space_group": "I4_1/a", "property": "band gap under pressure", "method": {"name": "r²SCAN, from cells of slightly less and more volume with the shape and atoms relaxed, at 0 K", "program": "dft", "known_error": "In our tests of r²SCAN on nine mostly stiff crystals without moments, the gap's dE/d ln V was on average 1.0 eV from the measured one and its dE/dP 7 meV per GPa, though a soft crystal's error per GPa can be many times that."}, "notes": ["The slopes leave out spin–orbit coupling, which can change them.", "The remaining notes are on the crystal's structure and ground state.", "In a wide-gap oxide of Ti, V, Nb, Ta, Mo or W, the gap in r²SCAN is typically 0 to 15% below the measured edge of absorption, by our tests."], "caution": "Some of these results are doubtful; see the notes after them.", "values": {"gap_slope_with_pressure_meV_per_GPa": 10.9, "gap_slope_with_log_volume_eV": -0.5, "least_direct_gap_slope_with_log_volume_eV": -0.72, "hydrostatic_bulk_modulus_GPa": 45.6}, "structure": {"origin_choice": 2, "cell": {"a": 11.504, "c": 11.752}, "sites": [["Na", "16f", 0.1199, 0.0317, 0.3447], ["Th", "4a", 0, 0.25, 0.125], ["W", "16f", 0.0913, 0.0677, 0.8675], ["O", "16f", 0.0402, 0.4099, 0.7964], ["O", "16f", 0.0604, 0.3634, 0.2875], ["O", "16f", 0.0867, 0.4281, 0.0585], ["O", "16f", 0.1815, 0.4556, 0.4816]], "relaxed_in": "r²SCAN", "starting_structure": "a measured one from the Crystallography Open Database"}, "ground_state": {"method": "r²SCAN", "program": "dft", "energy_above_hull_meV_per_atom": 0, "band_gap_eV": 5.11, "band_gap_with_spin_orbit_eV": 5.05, "magnetic_order": "none"}, "notes_on_the_results": {"notes": ["With 2% less and more volume (steps of 0.02 in ln V), and the shape and atoms relaxed, the pressure changes by +0.96 and −0.86 GPa, which is a bulk modulus of 45.6 GPa. Each 1% of volume changes a by 0.35% and c by 0.30%.", "The r²SCAN gap changes by +10 meV when squeezed and by −10 meV when stretched, so dE/d ln V is −0.50 eV and dE/dP is 10.9 meV per GPa.", "The least direct gap changes by +14 meV when squeezed and by −15 meV when stretched, so its dE/d ln V is −0.72 eV and its dE/dP is 15.7 meV per GPa.", "A slope of under 1 eV in the volume is within the method's error, so even its sign is unsure."]}, "run_times": {"this_property": ["r²SCAN relaxation in a fixed cell, 5 runs (50 atoms, 4×4×4 k-mesh): from 47 s (4 steps) to 71 s (5 steps) on 16 vCPUs, summing to 4.7 min.", "r²SCAN single point with band energies, 3 runs (50 atoms, 16 k-points): from 25 s (bands at 30 k-points) to 44 s (bands at 31 k-points) on 16 vCPUs (Intel Xeon), summing to 1.7 min.", "Together these used 1.7 vCPU-hours."]}}